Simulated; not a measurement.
{"material": "amorphous Al₀.₉Y₀.₁O₁.₅ on 4H-SiC", "family": "amorphous insulators on GaN and silicon carbide", "design": {"channel": "4H-SiC", "host": "Al", "guest": "Y", "share": 0.1, "nitrogen": 0}, "what": "one periodic stack of amorphous Al₀.₉Y₀.₁O₁.₅ and 4H-SiC(0001), with two interfaces", "formula": "Al40Y4C120H24O78Si120", "method": "Quenched from the melt with the learned potential PET-MAD, and partly relaxed in r²SCAN with the channel's inner planes held. The barriers use this stack's line-up, HSE06 edges for the channel, and dielectric-dependent PBE0 edges for the vibrating glass. The channel is two mirrored halves, whose backs are capped with hydrogen and face each other across a gap.", "check_against_measurements": {"summary": "Barriers for holes were compared with 18 photoemission values from three groups, mostly of simple oxides on GaN. A change of insulator within one group's values was 0.63 eV off, against 1.03 eV for predicting no change, but among the metal oxides alone it was hardly better than predicting no change. Barriers for electrons failed the same check (1.6 eV off, no better than no change), and oxynitrides, the interface's own dipole and the other properties are unchecked.", "properties": {"barrier for holes": {"bar": "missed, with an error in a change of 0.63 eV, where 0.5 was allowed and predicting no change gives 1.03", "least_change_taken_as_resolved": "0.65 eV"}}, "failed": {"barrier for electrons": "an error in a change of 1.63 eV, against a bar of 0.50 and 1.60 for predicting no change"}}, "known_limit": "Against 12 measured cases on GaN and SiC, ten of this method's conduction edges were within about 0.8 eV, as often high as low. MgO's was about 3 eV too low, and that of an oxide of Al and Ti 1.5 eV too high. So a change in the barrier for electrons between insulators was no better than predicting none.", "caveats": ["By our own rule, a cell is partly crystallised if its cations' strongest Bragg peak is over half a perfect crystal's. Glassy ones have 0.15 to 0.4 of it, and some lie between.", "The hybrid's gaps of these glasses can miss those of real films by about 2 eV either way. Silica's is 9.9 eV against a measured 8.9 (Afanas'ev and Stesmans, 2000), and MgO's barriers on GaN are 2.3 eV for holes and 0.1 for electrons, against a measured 1.2 and 2.8 (Supardan and colleagues, 2019)."], "against_photoemission": "This very pair wasn't compared. In the check's Al₂O₃ on 4H-SiC, the insulator's conduction edge over the channel's valence edge is 0.82 eV below one group's measured value, and the barrier for holes is 0.71 eV above one group's measured value. This design may miss by another amount.", "quench_ps": 13.8, "partly_crystallised": false, "strongest_bragg_peak_of_the_cations": 0.191, "barriers_ev": {"electrons": 1.072, "holes": 2.842}, "r2scan_gap_at_one_k_point_ev": 2.864, "largest_force_left_ev_angstrom": 0.11, "structure_from_learned_potential": {"lattice_angstrom": [[9.228, 5.328, 0.0], [-9.228, 5.328, 0.0], [0.0, 0.0, 44.546]], "sites_fractional": [["Si", 0.0025, 0.5016, 0.6151], ["Si", 0.1666, 0.8378, 0.6162], ["Si", 0.9985, 0.9995, 0.6147], ["Si", 0.1677, 0.3342, 0.6157], ["Si", 0.3344, 0.6689, 0.6153], ["Si", 0.3331, 0.166, 0.6168], ["Si", 0.5029, 0.505, 0.6177], ["Si", 0.667, 0.8291, 0.6133], ["Si", 0.5079, 0.9997, 0.6154], ["Si", 0.6624, 0.3291, 0.6171], ["Si", 0.8277, 0.662, 0.6145], ["Si", 0.8339, 0.1747, 0.6128], ["C", 0.1674, 0.6707, 0.6017], ["C", 0.3368, 1.0, 0.6023], ["C", 0.166, 0.1661, 0.6019], ["C", 0.3345, 0.5017, 0.6019], ["C", 0.5011, 0.8316, 0.6012], ["C", 0.4988, 0.3351, 0.6029], ["C", 0.6662, 0.6655, 0.5998], ["C", 0.8326, 0.0019, 0.6008], ["C", 0.6655, 0.168, 0.6], ["C", 0.8323, 0.4965, 0.6021], ["C", 0.9982, 0.8324, 0.6016], ["C", 0.0033, 0.3373, 0.6005], ["Si", 0.1668, 0.6675, 0.5589], ["Si", 0.3341, 0.0001, 0.5593], ["Si", 0.1668, 0.1668, 0.5591], ["Si", 0.3339, 0.5003, 0.5592], ["Si", 0.4998, 0.8328, 0.5585], ["Si", 0.4997, 0.3338, 0.5598], ["Si", 0.6661, 0.666, 0.5582], ["Si", 0.8333, 0.0002, 0.5583], ["Si", 0.6659, 0.1671, 0.5583], ["Si", 0.8328, 0.4987, 0.5591], ["Si", 0.9998, 0.8333, 0.5588], ["Si", 0.0008, 0.3344, 0.5584], ["C", 0.1667, 0.5, 0.5447], ["C", 0.3333, 0.8333, 0.5447], ["C", 0.1667, 1.0, 0.5447], ["C", 0.3333, 0.3333, 0.5447], ["C", 0.5, 0.6667, 0.5447], ["C", 0.5, 0.1667, 0.5447], ["C", 0.6667, 0.5, 0.5447], ["C", 0.8333, 0.8333, 0.5447], ["C", 0.6667, 1.0, 0.5447], ["C", 0.8333, 0.3333, 0.5447], ["C", 0.0, 0.6667, 0.5447], ["C", 0.0, 0.1667, 0.5447], ["Si", 0.1667, 0.5, 0.5021], ["Si", 0.3333, 0.8333, 0.5021], ["Si", 0.1667, 1.0, 0.5021], ["Si", 0.3333, 0.3333, 0.5021], ["Si", 0.5, 0.6667, 0.5021], ["Si", 0.5, 0.1667, 0.5021], ["Si", 0.6667, 0.5, 0.5021], ["Si", 0.8333, 0.8333, 0.5021], ["Si", 0.6667, 1.0, 0.5021], ["Si", 0.8333, 0.3333, 0.5021], ["Si", 0.0, 0.6667, 0.5021], ["Si", 0.0, 0.1667, 0.5021], ["C", 0.1667, 0.6667, 0.488], ["C", 0.3333, 0.0, 0.488], ["C", 0.1667, 0.1667, 0.488], ["C", 0.3333, 0.5, 0.488], ["C", 0.5, 0.8333, 0.488], ["C", 0.5, 0.3333, 0.488], ["C", 0.6667, 0.6667, 0.488], ["C", 0.8333, 0.0, 0.488], ["C", 0.6667, 0.1667, 0.488], ["C", 0.8333, 0.5, 0.488], ["C", 0.0, 0.8333, 0.488], ["C", 0.0, 0.3333, 0.488], ["Si", 0.1667, 0.6667, 0.4456], ["Si", 0.3333, 0.0, 0.4456], ["Si", 0.1667, 0.1667, 0.4456], ["Si", 0.3333, 0.5, 0.4456], ["Si", 0.5, 0.8333, 0.4456], ["Si", 0.5, 0.3333, 0.4456], ["Si", 0.6667, 0.6667, 0.4456], ["Si", 0.8333, 0.0, 0.4456], ["Si", 0.6667, 0.1667, 0.4456], ["Si", 0.8333, 0.5, 0.4456], ["Si", 0.0, 0.8333, 0.4456], ["Si", 0.0, 0.3333, 0.4456], ["C", 1.0, 0.5, 0.4316], ["C", 0.1667, 0.8333, 0.4316], ["C", 0.0, 0.0, 0.4316], ["C", 0.1667, 0.3333, 0.4316], ["C", 0.3333, 0.6667, 0.4316], ["C", 0.3333, 0.1667, 0.4316], ["C", 0.5, 0.5, 0.4316], ["C", 0.6667, 0.8333, 0.4316], ["C", 0.5, 1.0, 0.4316], ["C", 0.6667, 0.3333, 0.4316], ["C", 0.8333, 0.6667, 0.4316], ["C", 0.8333, 0.1667, 0.4316], ["Si", 1.0, 0.5, 0.3891], ["Si", 0.1667, 0.8333, 0.3891], ["Si", 0.0, 0.0, 0.3891], ["Si", 0.1667, 0.3333, 0.3891], ["Si", 0.3333, 0.6667, 0.3891], ["Si", 0.3333, 0.1667, 0.3891], ["Si", 0.5, 0.5, 0.3891], ["Si", 0.6667, 0.8333, 0.3891], ["Si", 0.5, 1.0, 0.3891], ["Si", 0.6667, 0.3333, 0.3891], ["Si", 0.8333, 0.6667, 0.3891], ["Si", 0.8333, 0.1667, 0.3891], ["C", 0.1667, 0.6667, 0.3749], ["C", 0.3333, 0.0, 0.3749], ["C", 0.1667, 0.1667, 0.3749], ["C", 0.3333, 0.5, 0.3749], ["C", 0.5, 0.8333, 0.3749], ["C", 0.5, 0.3333, 0.3749], ["C", 0.6667, 0.6667, 0.3749], ["C", 0.8333, 0.0, 0.3749], ["C", 0.6667, 0.1667, 0.3749], ["C", 0.8333, 0.5, 0.3749], ["C", 0.0, 0.8333, 0.3749], ["C", 0.0, 0.3333, 0.3749], ["H", 0.1667, 0.6667, 0.3509], ["H", 0.3333, 0.0, 0.3509], ["H", 0.1667, 0.1667, 0.3509], ["H", 0.3333, 0.5, 0.3509], ["H", 0.5, 0.8333, 0.3509], ["H", 0.5, 0.3333, 0.3509], ["H", 0.6667, 0.6667, 0.3509], ["H", 0.8333, 0.0, 0.3509], ["H", 0.6667, 0.1667, 0.3509], ["H", 0.8333, 0.5, 0.3509], ["H", 0.0, 0.8333, 0.3509], ["H", 0.0, 0.3333, 0.3509], ["Si", 0.0043, 0.5094, 0.9974], ["Si", 0.1684, 0.8332, 0.001], ["Si", 0.002, 0.0059, 0.0012], ["Si", 0.1651, 0.3373, 0.0017], ["Si", 0.3324, 0.668, 0.001], ["Si", 0.3351, 0.1709, 0.0018], ["Si", 0.5015, 0.502, 0.0013], ["Si", 0.6629, 0.8332, 0.9997], ["Si", 0.5021, 0.0008, 0.0005], ["Si", 0.661, 0.3319, 0.9984], ["Si", 0.83, 0.6749, 0.9976], ["Si", 0.8319, 0.1736, 0.9987], ["C", 0.1681, 0.6696, 0.0148], ["C", 0.3341, 0.0024, 0.0139], ["C", 0.1682, 0.1699, 0.015], ["C", 0.3344, 0.5031, 0.0145], ["C", 0.4993, 0.8343, 0.0146], ["C", 0.5, 0.3343, 0.0148], ["C", 0.666, 0.6704, 0.0146], ["C", 0.8324, 0.0032, 0.0124], ["C", 0.6657, 0.17, 0.0143], ["C", 0.8307, 0.5034, 0.0106], ["C", 0.0012, 0.8363, 0.0134], ["C", 0.9977, 0.3385, 0.0137], ["Si", 0.1667, 0.6668, 0.0568], ["Si", 0.3336, 0.0004, 0.0567], ["Si", 0.167, 0.167, 0.0572], ["Si", 0.3337, 0.5009, 0.0568], ["Si", 0.5, 0.8333, 0.0568], ["Si", 0.5004, 0.3332, 0.057], ["Si", 0.6668, 0.6675, 0.0566], ["Si", 0.833, 0.0006, 0.056], ["Si", 0.6669, 0.1679, 0.0564], ["Si", 0.8327, 0.5003, 0.055], ["Si", 0.9998, 0.8333, 0.0563], ["Si", 0.9989, 0.3346, 0.0561], ["C", 0.1667, 0.5, 0.0705], ["C", 0.3333, 0.8333, 0.0705], ["C", 0.1667, 1.0, 0.0705], ["C", 0.3333, 0.3333, 0.0705], ["C", 0.5, 0.6667, 0.0705], ["C", 0.5, 0.1667, 0.0705], ["C", 0.6667, 0.5, 0.0705], ["C", 0.8333, 0.8333, 0.0705], ["C", 0.6667, 1.0, 0.0705], ["C", 0.8333, 0.3333, 0.0705], ["C", 0.0, 0.6667, 0.0705], ["C", 0.0, 0.1667, 0.0705], ["Si", 0.1667, 0.5, 0.113], ["Si", 0.3333, 0.8333, 0.113], ["Si", 0.1667, 1.0, 0.113], ["Si", 0.3333, 0.3333, 0.113], ["Si", 0.5, 0.6667, 0.113], ["Si", 0.5, 0.1667, 0.113], ["Si", 0.6667, 0.5, 0.113], ["Si", 0.8333, 0.8333, 0.113], ["Si", 0.6667, 1.0, 0.113], ["Si", 0.8333, 0.3333, 0.113], ["Si", 0.0, 0.6667, 0.113], ["Si", 0.0, 0.1667, 0.113], ["C", 0.1667, 0.6667, 0.1272], ["C", 0.3333, 0.0, 0.1272], ["C", 0.1667, 0.1667, 0.1272], ["C", 0.3333, 0.5, 0.1272], ["C", 0.5, 0.8333, 0.1272], ["C", 0.5, 0.3333, 0.1272], ["C", 0.6667, 0.6667, 0.1272], ["C", 0.8333, 0.0, 0.1272], ["C", 0.6667, 0.1667, 0.1272], ["C", 0.8333, 0.5, 0.1272], ["C", 0.0, 0.8333, 0.1272], ["C", 0.0, 0.3333, 0.1272], ["Si", 0.1667, 0.6667, 0.1696], ["Si", 0.3333, 0.0, 0.1696], ["Si", 0.1667, 0.1667, 0.1696], ["Si", 0.3333, 0.5, 0.1696], ["Si", 0.5, 0.8333, 0.1696], ["Si", 0.5, 0.3333, 0.1696], ["Si", 0.6667, 0.6667, 0.1696], ["Si", 0.8333, 0.0, 0.1696], ["Si", 0.6667, 0.1667, 0.1696], ["Si", 0.8333, 0.5, 0.1696], ["Si", 0.0, 0.8333, 0.1696], ["Si", 0.0, 0.3333, 0.1696], ["C", 1.0, 0.5, 0.1836], ["C", 0.1667, 0.8333, 0.1836], ["C", 0.0, 0.0, 0.1836], ["C", 0.1667, 0.3333, 0.1836], ["C", 0.3333, 0.6667, 0.1836], ["C", 0.3333, 0.1667, 0.1836], ["C", 0.5, 0.5, 0.1836], ["C", 0.6667, 0.8333, 0.1836], ["C", 0.5, 1.0, 0.1836], ["C", 0.6667, 0.3333, 0.1836], ["C", 0.8333, 0.6667, 0.1836], ["C", 0.8333, 0.1667, 0.1836], ["Si", 1.0, 0.5, 0.2261], ["Si", 0.1667, 0.8333, 0.2261], ["Si", 0.0, 0.0, 0.2261], ["Si", 0.1667, 0.3333, 0.2261], ["Si", 0.3333, 0.6667, 0.2261], ["Si", 0.3333, 0.1667, 0.2261], ["Si", 0.5, 0.5, 0.2261], ["Si", 0.6667, 0.8333, 0.2261], ["Si", 0.5, 1.0, 0.2261], ["Si", 0.6667, 0.3333, 0.2261], ["Si", 0.8333, 0.6667, 0.2261], ["Si", 0.8333, 0.1667, 0.2261], ["C", 0.1667, 0.6667, 0.2402], ["C", 0.3333, 0.0, 0.2402], ["C", 0.1667, 0.1667, 0.2402], ["C", 0.3333, 0.5, 0.2402], ["C", 0.5, 0.8333, 0.2402], ["C", 0.5, 0.3333, 0.2402], ["C", 0.6667, 0.6667, 0.2402], ["C", 0.8333, 0.0, 0.2402], ["C", 0.6667, 0.1667, 0.2402], ["C", 0.8333, 0.5, 0.2402], ["C", 0.0, 0.8333, 0.2402], ["C", 0.0, 0.3333, 0.2402], ["H", 0.1667, 0.6667, 0.2643], ["H", 0.3333, 0.0, 0.2643], ["H", 0.1667, 0.1667, 0.2643], ["H", 0.3333, 0.5, 0.2643], ["H", 0.5, 0.8333, 0.2643], ["H", 0.5, 0.3333, 0.2643], ["H", 0.6667, 0.6667, 0.2643], ["H", 0.8333, 0.0, 0.2643], ["H", 0.6667, 0.1667, 0.2643], ["H", 0.8333, 0.5, 0.2643], ["H", 0.0, 0.8333, 0.2643], ["H", 0.0, 0.3333, 0.2643], ["O", 0.0947, 0.3985, 0.8616], ["Y", 0.3991, 0.8049, 0.6979], ["O", 0.3184, 0.878, 0.8586], ["O", 0.9274, 0.4787, 0.7197], ["O", 0.814, 0.1768, 0.9623], ["O", 0.8143, 0.9135, 0.9127], ["Al", 0.2072, 0.8299, 0.7472], ["O", 0.1673, 0.8439, 0.8091], ["O", 0.7192, 0.5495, 0.8498], ["O", 0.0283, 0.0206, 0.9638], ["Al", 0.2635, 0.6057, 0.7812], ["O", 0.0243, 0.5923, 0.8484], ["Al", 0.4588, 0.5011, 0.8973], ["O", 0.6774, 0.6605, 0.7658], ["O", 0.8163, 0.1377, 0.8636], ["Al", 0.0929, 0.5194, 0.7354], ["Al", 0.7384, 0.3711, 0.7248], ["O", 0.5365, 0.9969, 0.6519], ["Al", 0.1837, 0.6721, 0.9372], ["Al", 0.2555, 0.4521, 0.84], ["Al", 0.6538, 0.1526, 0.9452], ["O", 0.8588, 0.648, 0.8025], ["O", 0.5331, 0.4361, 0.7956], ["O", 0.5234, 0.5363, 0.6533], ["O", 0.418, 0.0351, 0.6948], ["O", 0.0234, 0.5105, 0.6526], ["O", 0.1664, 0.3474, 0.6521], ["O", 0.3034, 0.6173, 0.8202], ["O", 0.4048, 0.504, 0.8617], ["Al", 0.6716, 0.2572, 0.7946], ["O", 0.0794, 0.6858, 0.9055], ["O", 0.8228, 0.7056, 0.9622], ["O", 0.3192, 0.1487, 0.6528], ["O", 0.5467, 0.6692, 0.9169], ["Y", 0.7793, 0.9107, 0.8601], ["O", 0.1014, 0.973, 0.9157], ["Al", 0.9959, 0.2211, 0.8742], ["Al", 0.1463, 0.7768, 0.845], ["Al", 0.4735, 0.9517, 0.8849], ["O", 0.8512, 0.7641, 0.6986], ["O", 0.3341, 0.1675, 0.9625], ["O", 0.1288, 0.4236, 0.7655], ["Al", 0.4856, 0.7751, 0.9389], ["O", 0.0271, 0.0849, 0.865], ["Al", 0.376, 0.2546, 0.8027], ["O", 0.1749, 0.7877, 0.7087], ["O", 0.2069, 0.5492, 0.7051], ["O", 0.3318, 0.6744, 0.9635], ["Al", 0.4023, 0.0242, 0.8283], ["Al", 0.1786, 0.5007, 0.6676], ["O", 0.2338, 0.325, 0.8117], ["Al", 0.4804, 0.7723, 0.8318], ["Al", 0.7364, 0.5092, 0.8878], ["Al", 0.5381, 0.9576, 0.7723], ["O", 0.8314, 0.4067, 0.8868], ["O", 0.0239, 0.1365, 0.7537], ["Al", 0.1027, 0.018, 0.8405], ["O", 0.809, 0.6489, 0.6508], ["Al", 0.1823, 0.0003, 0.9504], ["O", 0.6434, 0.9075, 0.7492], ["O", 0.0885, 0.8959, 0.7578], ["Al", 0.2587, 0.0066, 0.6786], ["Al", 0.9793, 0.0448, 0.9257], ["O", 0.0443, 0.8508, 0.8611], ["Al", 0.6693, 0.6188, 0.8089], ["Al", 0.713, 0.2223, 0.8693], ["Al", 0.7289, 0.7419, 0.9332], ["Al", 0.6658, 0.6733, 0.6761], ["Al", 0.1431, 0.071, 0.7444], ["O", 0.6246, 0.3, 0.9606], ["O", 0.4122, 0.653, 0.7602], ["O", 0.8306, 0.1741, 0.6495], ["Y", 0.9713, 0.651, 0.6836], ["O", 0.6223, 0.1162, 0.907], ["O", 0.8202, 0.683, 0.9042], ["O", 0.6844, 0.835, 0.6511], ["O", 0.721, 0.3831, 0.765], ["Y", 0.8165, 0.1169, 0.7378], ["O", 0.5148, 0.9982, 0.9641], ["Al", 0.1737, 0.372, 0.9294], ["O", 0.5122, 0.4897, 0.9655], ["O", 0.4822, 0.1632, 0.7987], ["O", 0.1466, 0.6579, 0.7634], ["O", 0.9712, 0.9495, 0.8121], ["O", 0.6345, 0.4543, 0.7193], ["O", 0.4713, 0.9051, 0.809], ["O", 0.5722, 0.421, 0.907], ["O", 0.5355, 0.1113, 0.857], ["O", 0.7003, 0.2051, 0.7089], ["O", 0.1558, 0.8478, 0.6537], ["O", 0.282, 0.2159, 0.7658], ["Al", 0.5838, 0.1518, 0.6762], ["O", 0.5629, 0.7092, 0.7043], ["Al", 0.815, 0.0159, 0.6612], ["O", 0.1809, 0.8441, 0.9631], ["Al", 0.0084, 0.7984, 0.8987], ["O", 0.3283, 0.3614, 0.9201], ["O", 0.5556, 0.8599, 0.8664], ["O", 0.0357, 0.547, 0.9623], ["O", 0.7006, 0.1289, 0.7775], ["O", 0.6316, 0.7483, 0.8238], ["Al", 0.9642, 0.9452, 0.6915], ["Al", 0.0389, 0.5162, 0.8847], ["Al", 0.0059, 0.826, 0.7937], ["O", 0.3245, 0.6683, 0.6528], ["O", 0.7707, 0.3367, 0.8274], ["O", 0.1596, 0.3329, 0.9663], ["O", 0.0236, 0.2178, 0.9136], ["O", 0.393, 0.9145, 0.7486], ["O", 0.3823, 0.8247, 0.9163], ["Al", 0.8524, 0.5247, 0.8308], ["O", 0.1429, 0.0363, 0.7052], ["O", 0.1626, 0.5168, 0.914], ["Al", 0.1574, 0.2813, 0.7754], ["O", 0.6439, 0.8202, 0.9625], ["Al", 0.6247, 0.4791, 0.758], ["Al", 0.5813, 0.723, 0.7436], ["Al", 0.4724, 0.3431, 0.9421], ["O", 0.8578, 0.0241, 0.6988], ["O", 0.2874, 0.1176, 0.8322], ["O", 0.6522, 0.3061, 0.6534], ["O", 0.9747, 0.9962, 0.6521]]}, "structure_after_r2scan": {"lattice_angstrom": [[9.228, 5.328, 0.0], [-9.228, 5.328, 0.0], [0.0, 0.0, 44.546]], "sites_fractional": [["Si", 0.0024, 0.5005, 0.6151], ["Si", 0.1664, 0.8364, 0.6162], ["Si", 0.9992, 0.9984, 0.6145], ["Si", 0.1675, 0.3329, 0.6153], ["Si", 0.334, 0.6671, 0.6149], ["Si", 0.3329, 0.1652, 0.6166], ["Si", 0.5033, 0.5039, 0.6173], ["Si", 0.667, 0.8285, 0.6134], ["Si", 0.5072, 0.9979, 0.6153], ["Si", 0.662, 0.327, 0.6172], ["Si", 0.8285, 0.661, 0.6145], ["Si", 0.8338, 0.1732, 0.6129], ["C", 0.1674, 0.6697, 0.6016], ["C", 0.3368, 0.9991, 0.6023], ["C", 0.1661, 0.165, 0.6017], ["C", 0.3347, 0.5003, 0.6016], ["C", 0.5009, 0.8303, 0.601], ["C", 0.499, 0.3339, 0.6028], ["C", 0.6671, 0.6652, 0.5998], ["C", 0.8331, 0.0009, 0.6008], ["C", 0.6655, 0.1665, 0.6], ["C", 0.8322, 0.4953, 0.6023], ["C", 0.9984, 0.8314, 0.6016], ["C", 0.0027, 0.3358, 0.6004], ["Si", 0.1667, 0.6675, 0.5589], ["Si", 0.3342, 0.9998, 0.5594], ["Si", 0.1667, 0.1666, 0.559], ["Si", 0.3339, 0.5, 0.5592], ["Si", 0.4997, 0.8324, 0.5585], ["Si", 0.4997, 0.3336, 0.5598], ["Si", 0.6663, 0.666, 0.5583], ["Si", 0.8332, 0.0, 0.5584], ["Si", 0.6659, 0.167, 0.5584], ["Si", 0.8328, 0.4984, 0.5593], ["Si", 0.9998, 0.833, 0.5589], ["Si", 0.0006, 0.3342, 0.5584], ["C", 0.1667, 0.5, 0.5447], ["C", 0.3333, 0.8333, 0.5447], ["C", 0.1667, 1.0, 0.5447], ["C", 0.3333, 0.3333, 0.5447], ["C", 0.5, 0.6667, 0.5447], ["C", 0.5, 0.1667, 0.5447], ["C", 0.6667, 0.5, 0.5447], ["C", 0.8333, 0.8333, 0.5447], ["C", 0.6667, 1.0, 0.5447], ["C", 0.8333, 0.3333, 0.5447], ["C", 0.0, 0.6667, 0.5447], ["C", 0.0, 0.1667, 0.5447], ["Si", 0.1667, 0.5, 0.5021], ["Si", 0.3333, 0.8333, 0.5021], ["Si", 0.1667, 1.0, 0.5021], ["Si", 0.3333, 0.3333, 0.5021], ["Si", 0.5, 0.6667, 0.5021], ["Si", 0.5, 0.1667, 0.5021], ["Si", 0.6667, 0.5, 0.5021], ["Si", 0.8333, 0.8333, 0.5021], ["Si", 0.6667, 1.0, 0.5021], ["Si", 0.8333, 0.3333, 0.5021], ["Si", 0.0, 0.6667, 0.5021], ["Si", 0.0, 0.1667, 0.5021], ["C", 0.1667, 0.6667, 0.488], ["C", 0.3333, 0.0, 0.488], ["C", 0.1667, 0.1667, 0.488], ["C", 0.3333, 0.5, 0.488], ["C", 0.5, 0.8333, 0.488], ["C", 0.5, 0.3333, 0.488], ["C", 0.6667, 0.6667, 0.488], ["C", 0.8333, 0.0, 0.488], ["C", 0.6667, 0.1667, 0.488], ["C", 0.8333, 0.5, 0.488], ["C", 0.0, 0.8333, 0.488], ["C", 0.0, 0.3333, 0.488], ["Si", 0.1667, 0.6667, 0.4456], ["Si", 0.3333, 0.0, 0.4456], ["Si", 0.1667, 0.1667, 0.4456], ["Si", 0.3333, 0.5, 0.4456], ["Si", 0.5, 0.8333, 0.4456], ["Si", 0.5, 0.3333, 0.4456], ["Si", 0.6667, 0.6667, 0.4456], ["Si", 0.8333, 0.0, 0.4456], ["Si", 0.6667, 0.1667, 0.4456], ["Si", 0.8333, 0.5, 0.4456], ["Si", 0.0, 0.8333, 0.4456], ["Si", 0.0, 0.3333, 0.4456], ["C", 1.0, 0.5, 0.4316], ["C", 0.1667, 0.8333, 0.4316], ["C", 0.0, 0.0, 0.4316], ["C", 0.1667, 0.3333, 0.4316], ["C", 0.3333, 0.6667, 0.4316], ["C", 0.3333, 0.1667, 0.4316], ["C", 0.5, 0.5, 0.4316], ["C", 0.6667, 0.8333, 0.4316], ["C", 0.5, 1.0, 0.4316], ["C", 0.6667, 0.3333, 0.4316], ["C", 0.8333, 0.6667, 0.4316], ["C", 0.8333, 0.1667, 0.4316], ["Si", 1.0, 0.5, 0.3891], ["Si", 0.1667, 0.8333, 0.3891], ["Si", 0.0, 0.0, 0.3891], ["Si", 0.1667, 0.3333, 0.3891], ["Si", 0.3333, 0.6667, 0.3891], ["Si", 0.3333, 0.1667, 0.3891], ["Si", 0.5, 0.5, 0.3891], ["Si", 0.6667, 0.8333, 0.3891], ["Si", 0.5, 1.0, 0.3891], ["Si", 0.6667, 0.3333, 0.3891], ["Si", 0.8333, 0.6667, 0.3891], ["Si", 0.8333, 0.1667, 0.3891], ["C", 0.1667, 0.6667, 0.3749], ["C", 0.3333, 0.0, 0.3749], ["C", 0.1667, 0.1667, 0.3749], ["C", 0.3333, 0.5, 0.3749], ["C", 0.5, 0.8333, 0.3749], ["C", 0.5, 0.3333, 0.3749], ["C", 0.6667, 0.6667, 0.3749], ["C", 0.8333, 0.0, 0.3749], ["C", 0.6667, 0.1667, 0.3749], ["C", 0.8333, 0.5, 0.3749], ["C", 0.0, 0.8333, 0.3749], ["C", 0.0, 0.3333, 0.3749], ["H", 0.1667, 0.6667, 0.3509], ["H", 0.3333, 0.0, 0.3509], ["H", 0.1667, 0.1667, 0.3509], ["H", 0.3333, 0.5, 0.3509], ["H", 0.5, 0.8333, 0.3509], ["H", 0.5, 0.3333, 0.3509], ["H", 0.6667, 0.6667, 0.3509], ["H", 0.8333, 0.0, 0.3509], ["H", 0.6667, 0.1667, 0.3509], ["H", 0.8333, 0.5, 0.3509], ["H", 0.0, 0.8333, 0.3509], ["H", 0.0, 0.3333, 0.3509], ["Si", 0.0037, 0.5062, 0.9975], ["Si", 0.1678, 0.8302, 0.0011], ["Si", 0.0016, 0.0031, 0.0012], ["Si", 0.1643, 0.3344, 0.0015], ["Si", 0.3319, 0.6652, 0.001], ["Si", 0.3342, 0.168, 0.0019], ["Si", 0.501, 0.4989, 0.0011], ["Si", 0.662, 0.8304, 0.9995], ["Si", 0.5011, 0.9988, 0.0004], ["Si", 0.6608, 0.3291, 0.9985], ["Si", 0.8295, 0.6717, 0.9977], ["Si", 0.8314, 0.1709, 0.9985], ["C", 0.1675, 0.6669, 0.0149], ["C", 0.3334, 1.0, 0.014], ["C", 0.1674, 0.1677, 0.015], ["C", 0.334, 0.5004, 0.0144], ["C", 0.4986, 0.8321, 0.0144], ["C", 0.4994, 0.3317, 0.0148], ["C", 0.6653, 0.6677, 0.0145], ["C", 0.832, 0.0008, 0.0121], ["C", 0.6655, 0.1676, 0.0143], ["C", 0.8305, 0.5009, 0.0105], ["C", 0.0005, 0.8338, 0.0134], ["C", 0.9973, 0.3358, 0.0136], ["Si", 0.1667, 0.6665, 0.0568], ["Si", 0.3335, 0.0, 0.0567], ["Si", 0.1669, 0.1668, 0.057], ["Si", 0.3337, 0.5005, 0.0566], ["Si", 0.4999, 0.8329, 0.0566], ["Si", 0.5001, 0.3327, 0.0569], ["Si", 0.6665, 0.667, 0.0564], ["Si", 0.8329, 0.0002, 0.0558], ["Si", 0.6668, 0.1674, 0.0564], ["Si", 0.8325, 0.4997, 0.055], ["Si", 0.9997, 0.8329, 0.0562], ["Si", 0.9988, 0.3341, 0.056], ["C", 0.1667, 0.5, 0.0705], ["C", 0.3333, 0.8333, 0.0705], ["C", 0.1667, 1.0, 0.0705], ["C", 0.3333, 0.3333, 0.0705], ["C", 0.5, 0.6667, 0.0705], ["C", 0.5, 0.1667, 0.0705], ["C", 0.6667, 0.5, 0.0705], ["C", 0.8333, 0.8333, 0.0705], ["C", 0.6667, 1.0, 0.0705], ["C", 0.8333, 0.3333, 0.0705], ["C", 0.0, 0.6667, 0.0705], ["C", 0.0, 0.1667, 0.0705], ["Si", 0.1667, 0.5, 0.113], ["Si", 0.3333, 0.8333, 0.113], ["Si", 0.1667, 1.0, 0.113], ["Si", 0.3333, 0.3333, 0.113], ["Si", 0.5, 0.6667, 0.113], ["Si", 0.5, 0.1667, 0.113], ["Si", 0.6667, 0.5, 0.113], ["Si", 0.8333, 0.8333, 0.113], ["Si", 0.6667, 1.0, 0.113], ["Si", 0.8333, 0.3333, 0.113], ["Si", 0.0, 0.6667, 0.113], ["Si", 0.0, 0.1667, 0.113], ["C", 0.1667, 0.6667, 0.1272], ["C", 0.3333, 0.0, 0.1272], ["C", 0.1667, 0.1667, 0.1272], ["C", 0.3333, 0.5, 0.1272], ["C", 0.5, 0.8333, 0.1272], ["C", 0.5, 0.3333, 0.1272], ["C", 0.6667, 0.6667, 0.1272], ["C", 0.8333, 0.0, 0.1272], ["C", 0.6667, 0.1667, 0.1272], ["C", 0.8333, 0.5, 0.1272], ["C", 0.0, 0.8333, 0.1272], ["C", 0.0, 0.3333, 0.1272], ["Si", 0.1667, 0.6667, 0.1696], ["Si", 0.3333, 0.0, 0.1696], ["Si", 0.1667, 0.1667, 0.1696], ["Si", 0.3333, 0.5, 0.1696], ["Si", 0.5, 0.8333, 0.1696], ["Si", 0.5, 0.3333, 0.1696], ["Si", 0.6667, 0.6667, 0.1696], ["Si", 0.8333, 0.0, 0.1696], ["Si", 0.6667, 0.1667, 0.1696], ["Si", 0.8333, 0.5, 0.1696], ["Si", 0.0, 0.8333, 0.1696], ["Si", 0.0, 0.3333, 0.1696], ["C", 1.0, 0.5, 0.1836], ["C", 0.1667, 0.8333, 0.1836], ["C", 0.0, 0.0, 0.1836], ["C", 0.1667, 0.3333, 0.1836], ["C", 0.3333, 0.6667, 0.1836], ["C", 0.3333, 0.1667, 0.1836], ["C", 0.5, 0.5, 0.1836], ["C", 0.6667, 0.8333, 0.1836], ["C", 0.5, 1.0, 0.1836], ["C", 0.6667, 0.3333, 0.1836], ["C", 0.8333, 0.6667, 0.1836], ["C", 0.8333, 0.1667, 0.1836], ["Si", 1.0, 0.5, 0.2261], ["Si", 0.1667, 0.8333, 0.2261], ["Si", 0.0, 0.0, 0.2261], ["Si", 0.1667, 0.3333, 0.2261], ["Si", 0.3333, 0.6667, 0.2261], ["Si", 0.3333, 0.1667, 0.2261], ["Si", 0.5, 0.5, 0.2261], ["Si", 0.6667, 0.8333, 0.2261], ["Si", 0.5, 1.0, 0.2261], ["Si", 0.6667, 0.3333, 0.2261], ["Si", 0.8333, 0.6667, 0.2261], ["Si", 0.8333, 0.1667, 0.2261], ["C", 0.1667, 0.6667, 0.2402], ["C", 0.3333, 0.0, 0.2402], ["C", 0.1667, 0.1667, 0.2402], ["C", 0.3333, 0.5, 0.2402], ["C", 0.5, 0.8333, 0.2402], ["C", 0.5, 0.3333, 0.2402], ["C", 0.6667, 0.6667, 0.2402], ["C", 0.8333, 0.0, 0.2402], ["C", 0.6667, 0.1667, 0.2402], ["C", 0.8333, 0.5, 0.2402], ["C", 0.0, 0.8333, 0.2402], ["C", 0.0, 0.3333, 0.2402], ["H", 0.1667, 0.6667, 0.2643], ["H", 0.3333, 0.0, 0.2643], ["H", 0.1667, 0.1667, 0.2643], ["H", 0.3333, 0.5, 0.2643], ["H", 0.5, 0.8333, 0.2643], ["H", 0.5, 0.3333, 0.2643], ["H", 0.6667, 0.6667, 0.2643], ["H", 0.8333, 0.0, 0.2643], ["H", 0.6667, 0.1667, 0.2643], ["H", 0.8333, 0.5, 0.2643], ["H", 0.0, 0.8333, 0.2643], ["H", 0.0, 0.3333, 0.2643], ["O", 0.096, 0.3841, 0.8618], ["Y", 0.4051, 0.8006, 0.696], ["O", 0.3189, 0.8619, 0.8592], ["O", 0.933, 0.4678, 0.7199], ["O", 0.813, 0.174, 0.9622], ["O", 0.814, 0.9027, 0.9125], ["Al", 0.221, 0.8214, 0.7464], ["O", 0.1769, 0.8339, 0.8101], ["O", 0.7222, 0.5356, 0.8496], ["O", 0.0299, 0.0151, 0.9638], ["Al", 0.2702, 0.5947, 0.7813], ["O", 0.0266, 0.5774, 0.8484], ["Al", 0.459, 0.4901, 0.8974], ["O", 0.6788, 0.6397, 0.7659], ["O", 0.8156, 0.1244, 0.8639], ["Al", 0.1013, 0.5133, 0.7349], ["Al", 0.7448, 0.3566, 0.7255], ["O", 0.5356, 0.993, 0.6518], ["Al", 0.1816, 0.6613, 0.9374], ["Al", 0.2561, 0.4365, 0.8401], ["Al", 0.6525, 0.1475, 0.9448], ["O", 0.8663, 0.6333, 0.8025], ["O", 0.5392, 0.4171, 0.7966], ["O", 0.5258, 0.535, 0.6529], ["O", 0.4184, 0.0333, 0.6947], ["O", 0.0244, 0.5101, 0.6526], ["O", 0.1653, 0.3443, 0.6516], ["O", 0.3032, 0.6004, 0.8204], ["O", 0.4067, 0.4938, 0.8618], ["Al", 0.6687, 0.2358, 0.7953], ["O", 0.0798, 0.6752, 0.9052], ["O", 0.8233, 0.7007, 0.9622], ["O", 0.3186, 0.1483, 0.6524], ["O", 0.5464, 0.6581, 0.917], ["Y", 0.7799, 0.8972, 0.8599], ["O", 0.1004, 0.9628, 0.9157], ["Al", 0.995, 0.2067, 0.8741], ["Al", 0.1472, 0.7623, 0.8459], ["Al", 0.476, 0.9396, 0.8843], ["O", 0.852, 0.761, 0.6988], ["O", 0.3337, 0.1625, 0.9626], ["O", 0.1381, 0.4145, 0.7645], ["Al", 0.4843, 0.7636, 0.9387], ["O", 0.0265, 0.0725, 0.8636], ["Al", 0.3792, 0.238, 0.8028], ["O", 0.1797, 0.7735, 0.7086], ["O", 0.2141, 0.5415, 0.7047], ["O", 0.3306, 0.6684, 0.9634], ["Al", 0.3971, 0.0015, 0.8275], ["Al", 0.1786, 0.497, 0.6674], ["O", 0.2358, 0.3103, 0.8117], ["Al", 0.4811, 0.7529, 0.832], ["Al", 0.7372, 0.4977, 0.8878], ["Al", 0.5444, 0.9344, 0.7725], ["O", 0.8316, 0.395, 0.8865], ["O", 0.0311, 0.1252, 0.754], ["Al", 0.1044, 0.0047, 0.8399], ["O", 0.8119, 0.6481, 0.6509], ["Al", 0.1834, 0.9943, 0.9504], ["O", 0.6599, 0.8932, 0.7507], ["O", 0.1037, 0.8873, 0.758], ["Al", 0.2617, 0.0067, 0.6778], ["Al", 0.9779, 0.033, 0.926], ["O", 0.046, 0.8383, 0.8612], ["Al", 0.6745, 0.6032, 0.8093], ["Al", 0.7117, 0.2095, 0.8684], ["Al", 0.7281, 0.7326, 0.9333], ["Al", 0.6684, 0.6723, 0.6753], ["Al", 0.1504, 0.0604, 0.7446], ["O", 0.6241, 0.2963, 0.9605], ["O", 0.4231, 0.6448, 0.7618], ["O", 0.8313, 0.172, 0.6494], ["Y", 0.9709, 0.6453, 0.6845], ["O", 0.621, 0.1081, 0.9066], ["O", 0.8194, 0.6723, 0.9039], ["O", 0.686, 0.835, 0.6513], ["O", 0.7245, 0.3632, 0.7656], ["Y", 0.8234, 0.1065, 0.7395], ["O", 0.5131, 0.9972, 0.964], ["Al", 0.1734, 0.3609, 0.9293], ["O", 0.5121, 0.4846, 0.9653], ["O", 0.4787, 0.1404, 0.7978], ["O", 0.1567, 0.6502, 0.7632], ["O", 0.977, 0.9339, 0.8109], ["O", 0.6393, 0.4372, 0.7201], ["O", 0.4695, 0.8829, 0.8087], ["O", 0.5726, 0.4108, 0.907], ["O", 0.5359, 0.0936, 0.8557], ["O", 0.704, 0.1914, 0.7089], ["O", 0.156, 0.8464, 0.6538], ["O", 0.2898, 0.2069, 0.7655], ["Al", 0.5863, 0.148, 0.6766], ["O", 0.5652, 0.7022, 0.7042], ["Al", 0.8186, 0.0159, 0.6614], ["O", 0.1805, 0.8384, 0.9633], ["Al", 0.008, 0.7877, 0.8989], ["O", 0.3288, 0.3515, 0.9202], ["O", 0.557, 0.8449, 0.8662], ["O", 0.0341, 0.5408, 0.9623], ["O", 0.7013, 0.1084, 0.779], ["O", 0.6345, 0.7318, 0.824], ["Al", 0.9658, 0.9416, 0.6914], ["Al", 0.0387, 0.503, 0.8849], ["Al", 0.015, 0.8111, 0.7934], ["O", 0.3239, 0.6643, 0.6523], ["O", 0.7685, 0.3192, 0.8279], ["O", 0.1587, 0.3271, 0.9662], ["O", 0.0259, 0.2053, 0.9133], ["O", 0.4069, 0.8989, 0.7468], ["O", 0.3849, 0.8162, 0.916], ["Al", 0.8546, 0.5081, 0.8309], ["O", 0.1441, 0.0274, 0.7051], ["O", 0.1621, 0.5057, 0.9142], ["Al", 0.1657, 0.2722, 0.775], ["O", 0.6424, 0.8144, 0.9622], ["Al", 0.6269, 0.4584, 0.7588], ["Al", 0.588, 0.7086, 0.7437], ["Al", 0.4747, 0.3368, 0.9426], ["O", 0.8616, 0.0224, 0.6989], ["O", 0.2898, 0.1038, 0.8324], ["O", 0.6507, 0.3013, 0.6535], ["O", 0.9762, 0.9944, 0.652]]}, "definitions": "The barrier for holes is the channel's valence edge less the insulator's, and that for electrons is the insulator's conduction edge less the channel's. By our own rule, the glass's valence edge passes over one filled level for every 20 anions, which in oxides usually puts it 0.2 to 0.7 eV under the highest, and with nitrogen can put it further. Its conduction edge passes over up to as many empty levels that are spread over fewer than ten atoms.", "run_times": ["r²SCAN and HSE06 on the channel's crystal (8 atoms): 8 s on 16 vCPUs (Intel Xeon).", "melt, quench and vibrations of the glass with PET-MAD, 6 runs (120 atoms): 1,290 to 1,602 s each on 4 vCPUs (Intel Xeon).", "r²SCAN relaxation of the glass in the DFT code, 6 runs (120 atoms): 128 to 296 s each on 16 vCPUs (AMD EPYC, Intel Xeon).", "levels of the glass in the DFT code, once with HSE06 and twice with dielectric-dependent PBE0, 6 runs (120 atoms): 147 to 430 s each on 16 vCPUs (AMD EPYC, Intel Xeon).", "melt and quench of the insulator on the channel with PET-MAD, 10 runs (290 atoms): 771 to 1,997 s each on 16 vCPUs (AMD EPYC, Intel Xeon).", "r²SCAN relaxation of the stack in the DFT code, 10 runs (386 atoms): 148 to 432 s each on 16 vCPUs (AMD EPYC, Intel Xeon)."]}